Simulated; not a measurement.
{"formula": "SrSn3Se4", "space_group": "Pm", "property": "Bader charges", "method": {"name": "r²SCAN+rVV10, with Bader's analysis of the density", "program": "our DFT code", "known_error": "In our tests on over 100 crystals, our DFT code's and VASP's mean charges of an element differed by 0.01 e in the median, and by about 0.3 e at most, in perchlorates, where our DFT code's match a calculation with all the electrons."}, "notes": ["Sites are numbered by element in the order of the structure's list, and are given only where an element's atoms differ by 0.05 e or more.", "A Bader charge is not an oxidation state: in a salt it's usually smaller, and in an alloy it also counts how the atoms share the space.", "Our own script averages the atoms' charges, and gives any maximum of the density on a bond between two like atoms of a non-metal or metalloid to those atoms.", "The values leave out spin–orbit coupling."], "caution": "The crystal's structure or ground state is in some doubt; see the notes after the results.", "values": {"mean_charges_e": {"Sr": 1.5, "Sn": 0.85, "Se": -1.02}, "charges_of_unlike_sites_e": {"Sn1": 0.91, "Sn2": 0.86, "Sn3": 0.78, "Se1": -0.97, "Se2": -0.98, "Se3": -1.25, "Se4": -0.86}, "mean_basin_volumes_Å3": {"Sr": 19.3, "Sn": 24.7, "Se": 32.1}}, "structure": {"cell": {"a": 4.446, "b": 4.222, "c": 11.818, "beta": 91.96}, "sites": [["Sr", "1a", 0, 0, 0], ["Sn", "1a", 0.2247, 0, 0.5064], ["Sn", "1b", 0.5238, 0.5, 0.7308], ["Sn", "1b", 0.7349, 0.5, 0.2398], ["Se", "1a", 0.3324, 0, 0.2499], ["Se", "1a", 0.9318, 0, 0.7358], ["Se", "1b", 0.4928, 0.5, 0.9598], ["Se", "1b", 0.8277, 0.5, 0.4642]], "relaxed_in": "r²SCAN+rVV10", "starting_structure": "a calculated one from the Open Quantum Materials Database"}, "ground_state": {"method": "r²SCAN+rVV10", "program": "our DFT code", "energy_above_hull_meV_per_atom": 31, "magnetic_order": "none"}, "notes_on_the_results": {"notes": ["The remaining notes are on the crystal's structure and ground state.", "At its size, the gap in r²SCAN+rVV10 is typically 20 to 40% too narrow, by our tests, and can be under half the real one."]}, "run_times": {"this_property": ["Our DFT code, r²SCAN+rVV10 single point with Bader charges (8 atoms, 196 k-points): 40 s on 4 vCPUs (AMD EPYC)."]}}